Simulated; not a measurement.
{"formula": "NaBiCd2Cl8", "space_group": "P2/m", "property": "refractive index and optical absorption", "method": {"name": "r²SCAN+rVV10 by independent particles, moved to HSE06's gap, without excitons, local fields, phonons or spin–orbit coupling", "program": "dft", "known_error": "In our tests on 54 crystals with direct gaps over 1.2 eV, it missed the refractive index measured below the gap by 3% on average, while Abbe numbers were about a quarter too high, and absorption near the edge was often only half the measured."}, "notes": ["If p, d or f levels of Bi form a band edge, spin–orbit coupling mixes them, which can shrink the spread between polarisations.", "The onsets share the error of HSE06's gap. In our tests on 56 compounds of Tl, Pb or Bi, HSE06 without spin–orbit coupling missed the measured gap by 0.5 eV on average, and was usually too wide.", "Coordinates of k are in the reciprocal axes of the conventional cell.", "The remaining notes are on the crystal's structure and ground state.", "Without spin–orbit coupling, the gap in r²SCAN+rVV10 of a compound of Pb, Bi or Po can be far wider than the real one, as it is in PbTe and Bi₂Te₃.", "With spin–orbit coupling a gap in r²SCAN+rVV10 is usually too narrow, so it needn't be nearer the real one than the gap without."], "caution": "Some of these results are doubtful; see the notes after them.", "structure": {"cell": {"a": 6.056, "b": 7.97, "c": 6.414, "beta": 90.01}, "sites": [["Na", "1a", 0, 0, 0], ["Bi", "1b", 0, 0.5, 0], ["Cd", "2l", 0.5, 0.2374, 0.5], ["Cl", "2m", 0.263, 0, 0.3451], ["Cl", "2n", 0.2647, 0.5, 0.3506], ["Cl", "4o", 0.2512, 0.2534, 0.8366]], "relaxed_in": "r²SCAN+rVV10", "starting_structure": "a calculated one from the Alexandria database"}, "values": {"refractive_index_at_long_wavelengths": 1.94, "electronic_permittivity": 3.77, "refractive_index_at_589_nm": 2.0, "refractive_index_at_589_nm_by_polarisation": {"at 38° from c": 1.99, "at 38° from a": 2.0, "along b": 2.02}, "birefringence_at_long_wavelengths": 0.031, "birefringence_at_589_nm": 0.029, "abbe_number": 21, "onset_of_direct_absorption_at_1_per_μm_eV": 4.18, "onset_above_band_gap_eV": 0.18, "onset_of_direct_absorption_at_10_per_μm_eV": 4.27, "direct_absorption_at_589_nm_per_μm": 0, "efficiency_of_an_ideal_solar_cell_0.5_μm_thick_by_direct_absorption_percent": 0.0}, "ground_state": {"method": "r²SCAN+rVV10", "program": "dft", "energy_above_hull_meV_per_atom": 22, "magnetic_order": "none"}, "notes_on_the_results": {"notes": ["Every transition is moved up by 0.56 eV, which makes the least direct gap 4.18 eV, as in HSE06. The band gap in HSE06 is 4.00 eV, and without phonons nothing is absorbed between the two.", "The transition across r²SCAN+rVV10's least direct gap, at a point near k = (0.4, 0.02, 0.11), is allowed: its Kane energy 2|p|²/m is 1.35 eV, as a mean over polarisations.", "Some polarisation reaches 1 per μm at 4.18 eV, and at 4.46 eV all of them do, a spread of 0.27 eV. The first polarisation lies at 44° from a and the last at 31° from a, 75° apart.", "Up to 11 eV, the mean ε₂, smoothed by 0.1 eV, has a peak of 5.5 at 5.4 eV.", "Spin–orbit coupling, which is left out, narrows the least direct gap by 0.76 eV, and may move the onsets by as much."]}, "run_times": {"this_property": ["HSE06 single point with band energies (12 atoms, 3×3×3 k-mesh, bands at 10 k-points): 33 s on 16 vCPUs (Intel Xeon).", "r²SCAN+rVV10 single point with independent-particle optics (12 atoms, 60 k-points, 117 bands, k·p interpolation between the k-points): 77 s on 4 vCPUs (Intel Xeon).", "r²SCAN+rVV10 single point with independent-particle optics (12 atoms, 60 k-points, 1 k-point for the optics, 29 empty bands): 32 s on 4 vCPUs (Intel Xeon).", "Together these used 16 vCPU-minutes."]}}